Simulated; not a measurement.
{"reaction": "ReEt(CO)5 → Re(CO)5 + Et", "what": "Loss of Et from pentacarbonyl(ethyl)rhenium as a radical, in the gas", "ligands": {"Et": "ethyl", "CO": "carbonyl"}, "about": "Each species is calculated as one uncharged molecule in vacuum, in its lowest form found, whatever its form in a real solid, liquid or vapour. Molecules are chosen to fill series, and some have never been made.", "series": ["Loss of X from Re(CO)5X as a radical, in the gas"], "method": {"program": "The DFT code, in Gaussian basis sets, with all electrons and scalar relativity (X2C).", "structures": "Shapes, conformers and spins were searched with the learned potential OrbMol-v2. The lowest few of each spin were then relaxed in PBE0-D3(BJ), which also gave the harmonic vibrations. That used x2c-TZVPPall on C and H, and the energies' basis on other atoms.", "energies": "Single points on those structures, each with a search for lower electronic states, in x2c-TZVPPall (quadruple zeta from K on) with added diffuse functions, and with no counterpoise correction. Open shells are unrestricted, and so is a singlet where that lowers it. Each species has the spin that is lowest in ωB97M-V, which is the main method. ωB97M(2) is a double hybrid. Its second-order term can fail badly for a partly filled d shell, above all in the first row.", "CCSD(T)": "On restricted Hartree–Fock orbitals, in x2c-TZVPPall, plus MP2's change on going to x2c-QZVPPall with added diffuse functions. Hf to Hg instead have cc-pwCVTZ-PP and cc-pwCVQZ-PP, with core potentials. The valence is correlated, with any shells just under it, and the rest is frozen. It isn't extrapolated to a complete basis.", "thermal_terms": "An ideal gas at 1 bar, of rigid rotors with PBE0-D3(BJ)'s unscaled harmonic vibrations. The entropy of modes under about 100 cm⁻¹ is damped by Grimme's formula. Only one conformer counts, so entropies and free energies of floppy molecules are rough. All the methods share these terms, and the spin–orbit shift.", "charges_and_bond_orders": "Intrinsic charges and spin populations come from the DFT code's own form of intrinsic atomic orbitals, and bond orders are Wiberg–Mayer indices in similar orbitals.", "spin_orbit_coupling": "Its shift is that of self-consistent two-component PBE0, in a triple-zeta basis with spin–orbit core potentials on heavy atoms. A light degenerate radical has its first-order lowering instead, and a free F, Cl or Br atom has its hydride's shift plus that lowering (an atom's from the DFT code's built-in PBE atom)."}, "check_against_measurements": "On 30 measured transition metals' bond enthalpies (nearly all to F, Cl or methyl, and none of them to Zr or Hf), ωB97M-V is off by a mean of 18 kJ/mol (4.8%), and passes the marks that were set beforehand. Its changes between like molecules are 23% off, and 47 of the 49 clear ones have the right sign. The other methods' mean errors are PBE0-D3(BJ) 3.7%, r²SCAN-D4 6.2%, ωB97M(2) 5.3%, CCSD(T) 3.8% on 25. CCSD(T)'s leaves out 1 case with a free Cu atom or opposed spins, withheld by a rule made after this check showed that such values can be far off.", "check_of_the_search": "Of 139 random reactions that were searched again, with 2.5 times the effort and other random starts, 0 of 263 species and 2 of 32 saddles came out over 4 kJ/mol lower. The largest fall in a barrier was 41 kJ/mol (13%). The reaction enthalpies moved by a mean of 0.1 kJ/mol (0.04%). That leaves out 1 whose repeat hadn't ended.", "products_less_reactants": {"enthalpy_at_298_K_kJ_per_mol": {"ωB97M-V": 220.1, "PBE0-D3(BJ)": 199.6, "r²SCAN-D4": 186.9, "ωB97M(2)": 232.3, "CCSD(T)": 226.2}, "agreement": "The 5 values agree on its sign. They span 45 kJ/mol, or 21% of ωB97M-V's.", "its_parts_kJ_per_mol": {"ωB97M-V electronic energy": 234.7, "spin–orbit shift": -0.8, "PBE0-D3(BJ) zero-point energy": -16.9, "heating to 298 K": 3.1}, "PBE0-D3(BJ)_entropy_at_298_K_J_per_mol_K": 177, "ωB97M-V_Gibbs_energy_at_1_bar_kJ_per_mol": {"298 K": 167, "500 K": 130, "700 K": 93}, "D3(BJ)_dispersion's_part_of_PBE0's_value_kJ_per_mol": 14.4}, "the_broken_bond_in_PBE0-D3(BJ)": {"ligand": "Et", "distances_Å": {"Re–C": 2.292}, "bond_order": 0.5, "relaxed_force_constant_N_per_m": 146, "ligand's_intrinsic_charge_e": -0.31, "ligand's_Bader_charge_e": -0.31, "electronic_energy_to_part_the_unrelaxed_fragments_kJ_per_mol": 259, "their_relaxation_afterwards_kJ_per_mol": {"the rest": -6, "the ligand": -39}}, "ceilings_on_the_rate": {"method": "A rough ceiling, as no path was searched: the equilibrium constant, times the rate at which the two products would rejoin if every collision of hard spheres 5 Å across did so, and at most kT/h. A barrier to rejoining, a change of spin or the need to line up makes the real rate lower, perhaps by powers of ten. It's the forward rate alone, in the high-pressure limit, so a small molecule at a reactor's pressure can be far slower, and a surface far faster. The rates aren't checked against measurements, and an error of 10 kJ/mol changes one 8-fold at 300 °C. The methods share their entropies, whose error can be tenfold too, and isn't in the spread.", "200 °C": {"log10_of_the_rate_per_s": {"ωB97M-V": -5.0, "PBE0-D3(BJ)": -2.8, "r²SCAN-D4": -1.4, "ωB97M(2)": -6.4, "CCSD(T)": -5.7}, "spread_across_methods_in_powers_of_ten": 5.0, "in_ωB97M-V": {"set_by": "the products' parting", "ΔH_kJ_per_mol": 220, "log10_of_the_prefactor_of_exp(−ΔH/RT)_per_s": 19.2}}, "300 °C": {"log10_of_the_rate_per_s": {"ωB97M-V": -0.8, "PBE0-D3(BJ)": 1.1, "r²SCAN-D4": 2.2, "ωB97M(2)": -1.9, "CCSD(T)": -1.3}, "spread_across_methods_in_powers_of_ten": 4.1, "in_ωB97M-V": {"set_by": "the products' parting", "ΔH_kJ_per_mol": 219, "log10_of_the_prefactor_of_exp(−ΔH/RT)_per_s": 19.2}}, "400 °C": {"log10_of_the_rate_per_s": {"ωB97M-V": 2.2, "PBE0-D3(BJ)": 3.8, "r²SCAN-D4": 4.8, "ωB97M(2)": 1.2, "CCSD(T)": 1.7}, "spread_across_methods_in_powers_of_ten": 3.5, "in_ωB97M-V": {"set_by": "the products' parting", "ΔH_kJ_per_mol": 218, "log10_of_the_prefactor_of_exp(−ΔH/RT)_per_s": 19.1}}}, "species": [{"species": "ReEt(CO)5", "name": "pentacarbonyl(ethyl)rhenium", "formula": "C7H5O5Re", "spin": "singlet", "spins_tried": ["singlet", "triplet", "quintet"], "starts_relaxed": {"by the learned potential": 36, "by DFT, until clearly higher": 5}, "in_PBE0-D3(BJ)": {"bonds_to_the_centre": [{"ligand": "Et", "count": 1, "distances_Å": {"Re–C": 2.292}, "bond_order": 0.5, "relaxed_force_constant_N_per_m": 146, "ligand's_intrinsic_charge_e": -0.31}, {"ligand": "CO", "count": 4, "distances_Å": {"Re–C": 1.99}, "bond_order": 0.82, "relaxed_force_constant_N_per_m": 267, "ligand's_intrinsic_charge_e": -0.02}, {"ligand": "CO", "count": 1, "distances_Å": {"Re–C": 1.962}, "bond_order": 0.94, "relaxed_force_constant_N_per_m": 314, "ligand's_intrinsic_charge_e": -0.1}], "angles_degrees": {"C–Re–C": [83, 84, 86, 89, 90, 92, 94, 95, 96, 169, 174, 178]}, "centre's_charge_e": {"intrinsic": 0.48, "Bader": 1.33}, "dipole_moment_D": 0.32, "highest_filled_level_eV": -7.38, "orbital_gap_eV": 5.61, "zero_point_energy_kJ_per_mol": 283.5, "entropy_at_298_K_J_per_mol_K": 525, "strongest_harmonic_infrared_bands_[cm⁻¹,km/mol]": [[412, 128], [619, 142], [637, 125], [2088, 1049], [2109, 3553]], "atoms_Å": "Re 0.000 0.000 0.000; C -1.293 -2.033 -2.210; C -0.602 -0.683 -2.104; H -0.687 -2.842 -1.796; H -2.251 -2.046 -1.686; H -1.498 -2.291 -3.255; H -1.239 0.087 -2.542; H 0.305 -0.695 -2.712; C -1.259 -1.324 0.789; O -1.982 -2.078 1.233; C 1.371 -1.427 -0.188; O 2.124 -2.261 -0.356; C 1.184 1.272 -0.971; O 1.842 1.984 -1.562; C 0.591 0.610 1.769; O 0.942 0.966 2.796; C -1.501 1.292 -0.151; O -2.375 2.003 -0.294"}}, {"species": "Re(CO)5", "name": "pentacarbonylrhenium", "formula": "C5O5Re", "spin": "doublet", "⟨S²⟩_in_ωB97M-V": 0.758, "spins_tried": ["doublet", "quartet"], "starts_relaxed": {"by the learned potential": 22, "by DFT, until clearly higher": 4}, "in_PBE0-D3(BJ)": {"bonds_to_the_centre": [{"ligand": "CO", "count": 4, "distances_Å": {"Re–C": 1.99}, "bond_order": 0.85, "relaxed_force_constant_N_per_m": 274, "ligand's_intrinsic_charge_e": -0.09}, {"ligand": "CO", "count": 1, "distances_Å": {"Re–C": 1.908}, "bond_order": 1.09, "relaxed_force_constant_N_per_m": 376, "ligand's_intrinsic_charge_e": -0.08}], "angles_degrees": {"C–Re–C": [89, 95, 169]}, "centre's_charge_e": {"intrinsic": 0.42, "Bader": 1.19}, "centre's_intrinsic_spin_population": 0.33, "dipole_moment_D": 0.62, "highest_filled_level_eV": -5.99, "orbital_gap_eV": 2.3, "zero_point_energy_kJ_per_mol": 110.8, "entropy_at_298_K_J_per_mol_K": 446, "strongest_harmonic_infrared_bands_[cm⁻¹,km/mol]": [[417, 62], [605, 106], [615, 98], [2086, 1033], [2094, 3884]], "atoms_Å": "Re 0.000 0.000 0.000; C -1.432 -1.241 -0.609; O -2.253 -1.944 -0.964; C 1.252 -0.836 -1.302; O 1.965 -1.307 -2.054; C 1.324 1.452 0.314; O 2.078 2.288 0.485; C -1.360 1.047 1.007; O -2.141 1.651 1.574; C 0.545 -1.066 1.486; O 0.871 -1.705 2.376"}}, {"species": "Et", "name": "ethyl radical", "formula": "C2H5", "smiles": "[CH2]C", "spin": "doublet", "⟨S²⟩_in_ωB97M-V": 0.753}], "run_times": ["search over shapes, conformers and spins, with the learned potential OrbMol-v2, 3 runs (7 to 18 atoms): 14 to 128 s each on 4 vCPUs (AMD EPYC, Intel Xeon).", "PBE0-D3(BJ) relaxations and vibrations, in the DFT code, 2 runs (11 to 18 atoms): 1,449 to 2,677 s each on 8 vCPUs (AMD EPYC).", "single points in four functionals, with PBE0's charges and bond orders, in the DFT code, 2 runs (11 to 18 atoms): 106 to 291 s each on 8 vCPUs (AMD EPYC).", "PBE0-D3(BJ) relaxations and vibrations, in the DFT code (7 atoms): 20 s on 4 vCPUs (AMD EPYC).", "single points in four functionals, with PBE0's charges and bond orders, in the DFT code (7 atoms): 19 s on 4 vCPUs (AMD EPYC).", "PBE0 single points without and with spin–orbit coupling, in the DFT code, 2 runs (11 to 18 atoms): 21 to 29 s each on 8 vCPUs (AMD EPYC).", "CCSD(T) in a triple-zeta basis, and MP2 in a quadruple-zeta one, in the DFT code, 2 runs (11 to 18 atoms): 36 to 67 s each on one H200.", "PBE0 single points without and with spin–orbit coupling, in the DFT code (7 atoms): 6 s on 4 vCPUs (AMD EPYC).", "CCSD(T) in a triple-zeta basis, and MP2 in a quadruple-zeta one, in the DFT code (7 atoms): 9 s on 4 vCPUs (AMD EPYC).", "PBE0-D3(BJ) single points of the two unrelaxed fragments, in the DFT code (11 atoms): 25 s on 8 vCPUs (AMD EPYC)."]}